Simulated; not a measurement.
{"formula": "Ba2LaVO6", "space_group": "Fm-3m", "property": "relaxed structure and formation energy", "method": {"name": "r²SCAN", "program": "dft", "known_error": "On oxides and halides in our tests, it missed measured formation enthalpies by 0.07 eV per atom and volumes by 1% on average. Its competing phases and elements may have used any of our builds. Put on one zero, their energies agreed within 0.13 meV per atom in nine of ten, but about one magnetic run in fifty ended in another state."}, "notes": ["A learned potential took the relaxation's first steps, and DFT finished it. No distortion of lower symmetry was looked for, except any that an order of spins or orbitals brings, so the crystal may be unstable against one.", "The hull is built from a list of measured and predicted phases of these elements, in the same method. Most of those were relaxed by a learned potential and then loosely by DFT, which in a few left the potential's cell as it was.", "In our tests the cohesive energies of 22 transition metals missed by 0.4 eV per atom on average, and a compound carries its elements' errors in proportion.", "The formation energy is relative to bcc Ba, double hcp La, bcc V and O₂ molecules.", "The relaxed crystal is itself among the listed phases, one from the Materials Project.", "The gap in r²SCAN is typically 20 to 30% too narrow, by our tests."], "values": {"formation_energy_eV_per_atom": -3.088, "energy_above_hull_meV_per_atom": 157, "cohesive_energy_eV_per_atom": 6.06, "band_gap_eV": 1.88, "gap_is_direct": false, "least_direct_gap_eV": 1.93, "density_g_per_cm3": 6.11, "volume_Å3_per_atom": 15.23, "magnetic_order": "none", "dimensions_of_bonding": 3, "is_polar": false, "nearest_neighbours_Å": {"V–O": 1.89, "La–O": 2.35, "Ba–O": 3.01}, "neighbours": {"Ba": "12 O at 3.01 Å [BaO₁₂ cuboctahedron]", "La": "6 O at 2.35 Å [LaO₆ octahedron]", "V": "6 O at 1.89 Å [VO₆ octahedron]", "O": "1 V at 1.89 Å, 1 La at 2.35 Å and 4 Ba at 3.01 Å"}, "shortest_distances_of_other_pairs_Å": {"Ba–La": 3.67, "Ba–V": 3.67}, "lowest_mixture_of_other_formulas": [{"formula": "Ba3V2O8", "space_group": "R-3m", "share_of_atoms": 0.65, "formation_energy_eV_per_atom": -3.145, "structure_is_from": "the Materials Project"}, {"formula": "BaLa2O4", "space_group": "Pnma", "share_of_atoms": 0.35, "formation_energy_eV_per_atom": -3.432, "structure_is_from": "the Materials Project"}], "energy_above_that_mixture_meV_per_atom": 157}, "structure": {"cell": {"a": 8.476}, "sites": [["Ba", "8c", 0.25, 0.25, 0.25], ["La", "4a", 0, 0, 0], ["V", "4b", 0.5, 0.5, 0.5], ["O", "24e", 0.2774, 0, 0]], "relaxed_in": "r²SCAN", "before_relaxation": {"source": "a calculated one from the Materials Project", "space_group": "Fm-3m", "cell": {"a": 8.556}, "sites": [["Ba", "8c", 0.25, 0.25, 0.25], ["La", "4a", 0, 0, 0], ["V", "4b", 0.5, 0.5, 0.5], ["O", "24e", 0.276, 0, 0]]}}, "notes_on_the_results": {"notes": ["Through its 12 O, Ba shares faces with 6 Ba, 4 La and 4 V, and corners with 12 Ba. Through its 6 O, La shares faces with 8 Ba, and corners with 6 V. Through its 6 O, V shares faces with 8 Ba, and corners with 6 La.", "Another structure of this formula, one from the Materials Project in space group Pn-3, is level with the crystal, and has nearly the same volume.", "No moments survive from a start with parallel spins.", "The band gap is indirect, from Γ to X. The least direct gap lies at X."]}, "run_times": {"relaxation_and_ground_state": ["The learned potential PET-OMat, first guess at the structure, which DFT may not use (10 atoms): 10 s on 4 vCPUs (AMD EPYC).", "r²SCAN single point, 2 runs (10 atoms): 6 s (4×4×4 k-mesh, spin-polarised) and 7 s (7×7×7 k-mesh) on 4 vCPUs (AMD EPYC).", "r²SCAN relaxation (10 atoms, 4×4×4 k-mesh, 4 steps): 7 s on 4 vCPUs (AMD EPYC).", "r²SCAN single point with band energies, 3 runs (10 atoms, 4×4×4 k-mesh): from 5 s (bands at 11 k-points) to 8 s (bands at 33 k-points) on 4 vCPUs (AMD EPYC), summing to 19 s.", "Together these used 3.3 vCPU-minutes."]}}